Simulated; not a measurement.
{"material": "amorphous SiO₂/largely crystalline HfO₂ with an oxide layer of 75% Ac and 25% Gd", "family": "dipole layers between amorphous silica and largely crystalline hafnia", "design": {"dopant": "Gd", "codopant": "Ac", "share": 75}, "added_cations_1e14_per_cm2": {"Ac": 5.44, "Gd": 1.81}, "method": "Learned potentials made this structure. NEP89 quenched the two films, and PET-MAD relaxed them, and then, with every mass set to 25 u, melted the middle of the stack at 5000 K, held it at 3200 K for 4.5 ps, cooled it to 1400 K in 9 ps and then to 100 K, and relaxed it. r²SCAN in VASP at 420 eV (PAW, Γ point, dipole correction) then relaxed it for up to 12 steps, towards 0.12 eV/Å. Atoms tagged 0 stayed where the potentials put them, and those tagged 2 moved as one body. A threshold shift is the vacuum step of a blank, which is the same stack with a layer of HfO₂, less this stack's. The learned potential is poor for open 4f shells, so it melted Y in place of Gd, and only the DFT relaxation tells the two apart. There Gd is trivalent, with its 4f electrons held in the core, so their levels are left out of the gap. Our DFT code has no PAW file of Eu, Gd or Yb with 4f in the core, so VASP calculated these cells. The undoped ones are our DFT code's.", "check_against_measurements": "This method missed its check: for six elements, differences between mean shifts were 0.32 V off, where 0.25 was allowed and predicting no change gives 0.44. That supports a large change's direction, and not its size. The other quantities are unchecked. No measured shift was compared for Ac. Measured with Gd alone, in other stacks: about −0.35 V from a cap of unknown dose, though +0.11 V without the gate's silicon overlayer (Caraveo-Frescas et al., Applied Physics Letters, 2012).", "limits": "There is no silicon channel, gate metal or fixed charge, and the layer was put at the interface by hand. The potentials have no explicit long-range electrostatics. PET-MAD's energies favour large dipoles more than r²SCAN's do, so it probably exaggerates differences between layers. The slab's free faces can set its gap. The melt's height is fixed by an assumed volume for each oxide, which the added thickness mostly repeats.", "note": "This is one small glass. Its step scatters from glass to glass by 0.6 to 1.2 V, depending on the layer, so only the mean of many is a prediction. A state's shares are of its weight inside VASP's PAW spheres, and another division would give other shares.", "zero_of_the_shifts": "The blank only adds HfO₂ to HfO₂, which should shift nothing, yet its vacuum step lies 0.26 ± 0.05 V from that of the stack with no layer, for an unknown cause. So the zero of these shifts is unsure by about that much, and those from the blank were mostly more negative than the measured ones.", "threshold_shift_of_all_cells_V": {"mean": -0.62, "standard_error": 0.065, "cells": 128, "mean_from_the_stack_with_no_layer": -0.355}, "r2SCAN": {"vacuum_step_hafnia_less_silica_eV": -1.166, "slab_gap_eV": 3.713, "highest_filled_state_shares": {"O": 0.75, "Si": 0.0, "Hf": 0.01, "Gd": 0.0, "Ac": 0.24}, "lowest_empty_state_shares": {"O": 0.33, "Si": 0.08, "Hf": 0.05, "Gd": 0.14, "Ac": 0.4}, "threshold_shift_V": -0.249, "largest_force_left_eV_per_angstrom": 0.085, "dopants": {"Ac": {"effective_coordination_number": 4.82, "oxygen_bond_angstrom": 2.499, "share_of_its_oxygens_on_Si": 0.7, "share_of_its_oxygens_on_Hf": 0.35}, "Gd": {"effective_coordination_number": 5.25, "oxygen_bond_angstrom": 2.265, "share_of_its_oxygens_on_Si": 0.78, "share_of_its_oxygens_on_Hf": 0.33}}, "Si_O_Si_bridges": 39, "oxygens_on_one_Si": 18, "O_O_bonds": 0}, "structure_from_the_learned_potentials": {"cell_angstrom": [10.5, 10.5, 30.0], "elements": "O O O O O Si Si O Si Si Si O Si Si O O O Si O Si Si O O Si Si Si O O O O O Si O O O O O O O O Si O O O Si O O O O O O O O Si O O O Si Si O Si Si Si O Si O Si O O O O O Hf O O O Hf O Hf O O O O O O O Hf O O O Hf Hf O O O O Hf O O O O O O Hf Hf O Hf O Hf O O Hf O O Hf Hf O O Hf O Hf O Hf O Hf O Hf O O Hf O Hf O O Hf O O O O O O O Hf Hf O Gd Ac Ac O O Ac Ac O O Ac O Gd O O Ac O O O O", "tags": "10101100000011110010110100110001001100111010000101011100101101001011011021122222121211221221222121211111111222211122211221121112221212122121121111111111111111111111", "positions_angstrom": [[8.123, 6.306, 12.252], [6.463, 9.793, 5.386], [5.964, 4.71, 12.459], [7.145, 3.904, 5.766], [4.037, 0.613, 15.733], [9.504, 0.855, 9.213], [5.062, 9.721, 6.224], [4.737, 3.018, 6.31], [2.286, 0.317, 6.303], [1.471, 7.931, 7.572], [6.609, 5.971, 8.659], [3.157, 4.156, 8.04], [1.383, 7.283, 10.525], [9.507, 5.658, 11.661], [1.111, 7.98, 9.117], [3.336, 6.937, 13.933], [5.326, 6.929, 8.284], [5.747, 4.28, 6.501], [6.618, 0.307, 14.953], [3.699, 2.698, 7.499], [1.423, 10.272, 10.91], [4.445, 1.314, 11.385], [3.79, 0.089, 5.667], [4.615, 7.862, 13.57], [8.681, 3.822, 6.334], [6.807, 9.943, 8.653], [10.394, 10.382, 10.206], [4.386, 9.458, 13.232], [4.597, 8.189, 6.114], [6.177, 4.528, 8.052], [0.676, 4.201, 8.678], [3.569, 1.732, 10.076], [8.748, 3.639, 7.954], [8.982, 10.395, 5.446], [0.066, 6.85, 11.357], [6.609, 5.939, 10.242], [1.889, 9.407, 7.015], [8.011, 6.479, 7.938], [9.765, 2.323, 9.962], [7.879, 0.641, 9.264], [2.181, 4.395, 9.338], [4.516, 2.015, 8.718], [5.605, 7.533, 14.821], [9.978, 0.842, 7.663], [9.97, 1.032, 6.047], [5.452, 10.163, 7.763], [8.366, 7.775, 5.624], [0.851, 2.418, 17.15], [2.732, 6.909, 7.32], [1.412, 0.666, 12.282], [0.962, 0.732, 5.439], [5.588, 7.334, 12.284], [2.487, 0.498, 9.888], [5.642, 0.613, 16.198], [9.45, 2.54, 5.687], [2.49, 1.681, 7.177], [6.825, 4.029, 14.745], [7.912, 9.303, 5.964], [6.303, 3.348, 13.363], [6.384, 9.319, 10.06], [9.066, 6.73, 6.678], [6.554, 6.092, 11.831], [4.341, 6.862, 6.975], [4.889, 5.607, 6.07], [1.037, 3.211, 15.72], [9.337, 5.275, 5.996], [9.708, 3.795, 9.216], [4.816, 2.772, 13.742], [0.046, 7.358, 7.008], [2.201, 5.847, 10.162], [9.149, 4.868, 10.268], [7.828, 9.237, 7.598], [9.718, 9.374, 23.074], [9.945, 5.699, 17.226], [1.645, 5.878, 20.795], [0.331, 0.624, 22.795], [7.05, 7.624, 24.165], [5.898, 2.374, 24.605], [4.459, 2.372, 23.085], [3.09, 9.365, 24.547], [6.938, 9.583, 20.347], [0.646, 5.874, 24.61], [4.129, 7.594, 18.902], [5.899, 5.877, 24.605], [9.294, 3.855, 18.953], [9.465, 2.362, 20.96], [7.05, 4.124, 24.17], [3.089, 5.869, 24.558], [4.253, 0.629, 18.955], [0.332, 4.122, 22.798], [9.715, 2.374, 23.077], [2.753, 7.53, 20.457], [3.053, 0.622, 22.6], [5.578, 4.122, 22.789], [3.09, 2.364, 24.564], [4.196, 9.369, 20.921], [9.717, 5.874, 23.073], [4.223, 2.401, 20.884], [0.646, 2.371, 24.614], [6.673, 4.101, 18.874], [6.943, 2.107, 20.277], [5.917, 1.989, 17.115], [1.362, 7.428, 18.807], [5.332, 2.484, 19.078], [0.139, 5.823, 19.169], [9.466, 9.347, 20.93], [0.297, 9.297, 19.023], [5.58, 7.62, 22.779], [4.461, 5.87, 23.084], [3.056, 7.61, 22.599], [8.337, 2.378, 24.542], [8.059, 7.674, 20.417], [10.01, 3.362, 15.142], [4.205, 5.848, 20.862], [1.798, 7.619, 24.184], [1.797, 4.119, 24.19], [8.306, 4.124, 22.586], [5.858, 9.856, 17.284], [5.507, 5.875, 19.092], [8.306, 0.628, 22.585], [7.047, 0.625, 24.168], [1.336, 4.178, 19.024], [2.868, 0.612, 20.515], [8.337, 9.375, 24.535], [2.793, 4.177, 20.492], [1.697, 1.959, 14.804], [8.304, 0.592, 20.517], [3.054, 4.112, 22.606], [0.647, 9.372, 24.612], [4.463, 9.37, 23.076], [9.51, 0.614, 18.913], [1.799, 0.62, 24.186], [1.706, 2.354, 20.73], [0.334, 7.625, 22.79], [8.009, 4.06, 20.477], [5.898, 9.374, 24.598], [8.338, 5.878, 24.537], [1.693, 9.318, 20.541], [8.308, 7.622, 22.583], [6.65, 7.648, 18.835], [9.396, 5.849, 20.811], [5.576, 0.624, 22.783], [0.315, 2.377, 19.251], [5.314, 9.248, 19.174], [1.86, 8.696, 11.281], [3.387, 1.098, 13.544], [7.322, 8.02, 16.329], [4.476, 5.136, 15.262], [4.13, 4.141, 18.86], [9.211, 7.582, 15.142], [6.331, 10.419, 12.076], [9.933, 2.357, 12.956], [1.971, 4.528, 15.674], [2.648, 3.132, 10.318], [0.709, 7.04, 15.768], [6.002, 5.78, 17.008], [2.095, 0.594, 16.808], [10.175, 4.566, 12.621], [6.928, 5.879, 20.586], [8.12, 4.047, 16.74], [9.327, 7.805, 18.878], [1.559, 0.654, 18.898], [0.857, 9.362, 16.991], [7.366, 2.311, 12.676]]}, "structure_after_r2SCAN": {"cell_angstrom": [10.5, 10.5, 30.0], "elements": "O O O O O Si Si O Si Si Si O Si Si O O O Si O Si Si O O Si Si Si O O O O O Si O O O O O O O O Si O O O Si O O O O O O O O Si O O O Si Si O Si Si Si O Si O Si O O O O O Hf O O O Hf O Hf O O O O O O O Hf O O O Hf Hf O O O O Hf O O O O O O Hf Hf O Hf O Hf O O Hf O O Hf Hf O O Hf O Hf O Hf O Hf O Hf O O Hf O Hf O O Hf O O O O O O O Hf Hf O Gd Ac Ac O O Ac Ac O O Ac O Gd O O Ac O O O O", "tags": "10101100000011110010110100110001001100111010000101011100101101001011011021122222121211221221222121211111111222211122211221121112221212122121121111111111111111111111", "positions_angstrom": [[8.157, 6.185, 12.283], [6.463, 9.793, 5.386], [6.031, 4.548, 12.361], [7.145, 3.904, 5.766], [4.341, 0.392, 15.626], [9.506, 0.83, 9.208], [5.062, 9.721, 6.224], [4.737, 3.018, 6.31], [2.286, 0.317, 6.303], [1.471, 7.931, 7.572], [6.609, 5.971, 8.659], [3.157, 4.156, 8.04], [1.389, 7.247, 10.519], [9.559, 5.606, 11.673], [1.13, 7.968, 9.115], [3.362, 6.801, 13.901], [5.326, 6.929, 8.284], [5.747, 4.28, 6.501], [6.856, 0.003, 14.749], [3.699, 2.698, 7.499], [1.459, 10.21, 10.853], [4.469, 1.237, 11.333], [3.79, 0.089, 5.667], [4.671, 7.703, 13.569], [8.681, 3.822, 6.334], [6.807, 9.943, 8.653], [10.41, 10.348, 10.178], [4.458, 9.293, 13.216], [4.597, 8.189, 6.114], [6.177, 4.528, 8.052], [0.676, 4.201, 8.678], [3.579, 1.678, 10.062], [8.748, 3.639, 7.954], [8.982, 10.395, 5.446], [0.04, 6.85, 11.307], [6.662, 5.916, 10.226], [1.889, 9.407, 7.015], [8.011, 6.479, 7.938], [9.789, 2.299, 9.937], [7.882, 0.639, 9.246], [2.183, 4.364, 9.346], [4.516, 2.015, 8.718], [5.66, 7.316, 14.808], [9.978, 0.842, 7.663], [9.97, 1.032, 6.047], [5.452, 10.163, 7.763], [8.366, 7.775, 5.624], [1.045, 2.143, 17.037], [2.732, 6.909, 7.32], [1.471, 0.592, 12.216], [0.962, 0.732, 5.439], [5.629, 7.186, 12.276], [2.508, 0.435, 9.814], [5.941, 0.321, 16.042], [9.45, 2.54, 5.687], [2.49, 1.681, 7.177], [7.048, 3.89, 14.59], [7.912, 9.303, 5.964], [6.456, 3.198, 13.25], [6.438, 9.237, 10.024], [9.066, 6.73, 6.678], [6.604, 5.971, 11.817], [4.341, 6.862, 6.975], [4.889, 5.607, 6.07], [1.24, 2.969, 15.628], [9.337, 5.275, 5.996], [9.713, 3.78, 9.213], [5.003, 2.593, 13.698], [0.046, 7.358, 7.008], [2.201, 5.812, 10.171], [9.16, 4.832, 10.277], [7.828, 9.237, 7.598], [10.054, 9.057, 22.857], [10.208, 5.459, 17.053], [1.994, 5.562, 20.594], [0.666, 0.307, 22.577], [7.385, 7.306, 23.948], [6.234, 2.056, 24.387], [4.794, 2.055, 22.867], [3.426, 9.048, 24.329], [7.278, 9.286, 20.128], [0.982, 5.557, 24.393], [4.44, 7.293, 18.716], [6.234, 5.56, 24.387], [9.609, 3.572, 18.792], [9.798, 2.042, 20.773], [7.386, 3.807, 23.953], [3.424, 5.551, 24.341], [4.568, 0.321, 18.77], [0.667, 3.805, 22.58], [10.051, 2.057, 22.86], [3.07, 7.216, 20.248], [3.388, 0.305, 22.382], [5.914, 3.805, 22.571], [3.425, 2.047, 24.346], [4.539, 9.06, 20.726], [10.052, 5.557, 22.856], [4.573, 2.085, 20.696], [0.982, 2.054, 24.397], [6.959, 3.796, 18.759], [7.289, 1.782, 20.063], [6.291, 1.676, 16.966], [1.67, 7.121, 18.643], [5.658, 2.176, 18.898], [0.445, 5.514, 18.94], [9.805, 9.046, 20.746], [0.618, 8.986, 18.845], [5.915, 7.303, 22.562], [4.797, 5.553, 22.866], [3.392, 7.293, 22.381], [8.673, 2.06, 24.325], [8.386, 7.379, 20.213], [10.228, 3.121, 15.028], [4.546, 5.531, 20.672], [2.134, 7.302, 23.966], [2.132, 3.802, 23.973], [8.642, 3.807, 22.368], [6.185, 9.557, 17.113], [5.837, 5.575, 18.927], [8.642, 0.311, 22.368], [7.382, 0.307, 23.95], [1.642, 3.871, 18.856], [3.197, 0.304, 20.313], [8.673, 9.057, 24.318], [3.117, 3.869, 20.282], [1.921, 1.738, 14.734], [8.628, 0.28, 20.314], [3.389, 3.794, 22.389], [0.983, 9.054, 24.394], [4.799, 9.053, 22.859], [9.822, 0.301, 18.727], [2.134, 0.303, 23.968], [2.056, 2.058, 20.545], [0.67, 7.307, 22.572], [8.333, 3.759, 20.289], [6.234, 9.057, 24.38], [8.674, 5.56, 24.32], [2.044, 9.007, 20.342], [8.644, 7.304, 22.365], [6.951, 7.34, 18.687], [9.74, 5.553, 20.616], [5.912, 0.307, 22.565], [0.622, 2.085, 19.098], [5.638, 8.938, 18.981], [1.888, 8.648, 11.269], [3.534, 0.925, 13.449], [7.626, 7.697, 16.137], [4.652, 4.915, 15.183], [4.433, 3.81, 18.658], [9.518, 7.521, 14.895], [6.47, 10.278, 12.11], [10.067, 2.259, 12.801], [2.188, 4.275, 15.598], [2.636, 3.076, 10.299], [1.019, 6.827, 15.516], [6.292, 5.474, 16.895], [2.381, 0.336, 16.665], [10.32, 4.534, 12.571], [7.284, 5.582, 20.396], [8.352, 3.774, 16.594], [9.635, 7.535, 18.693], [1.843, 0.366, 18.766], [1.169, 9.07, 16.856], [7.49, 2.152, 12.543]]}, "run_times": ["melt and quench of 2 cells with the learned potential PET-MAD, 64 runs (164 atoms): 2,941 to 5,178 s each on 4 vCPUs (AMD EPYC, Intel Xeon).", "r²SCAN relaxation in VASP, 128 runs (164 atoms): 1,108 to 4,688 s each on 16 vCPUs (AMD EPYC, Intel Xeon).", "HSE06 single point in VASP, 4 runs (164 atoms): 1,620 to 2,258 s each on 16 vCPUs (AMD EPYC, Intel Xeon)."]}